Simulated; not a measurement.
{"formula": "Ca4RuIn", "space_group": "C2/c", "property": "Mössbauer parameters", "of": {"nucleus": "99Ru"}, "method": {"name": "r²SCAN", "program": "dft", "known_error": "In our tests its isomer shifts missed 11 measured ones by 0.06 mm/s on average, of a range of 1.9."}, "notes": ["The parameters are for atoms at rest. Velocities are for the γ ray of 89.4 keV. The coupling is eQVzz, for the excited level's tabulated quadrupole moment Q of +231 mb (Stone, IAEA, INDC(NDS)-0833, 2021).", "The isomer shift is against Ru metal, from the density at the nucleus by a straight line that is fitted to the measured shifts of 11 sites. Four of those are complex ions, which we calculated in salts of our own choice. We haven't compared this nucleus's calculated couplings with measured ones.", "Spin–orbit coupling is left out, which can move the gradients at and beside In. In our tests it moved some heavy elements' by next to nothing, and Bi's in Bi₂Se₃ by over half.", "Where the asymmetry is near 1, the signs and Vzz's axis say little."], "caution": "Some of these results are doubtful; see the notes after them.", "values": {"sites": {"Ru": {"isomer_shift_mm_per_s": 0.07, "quadrupole_coupling_mm_per_s": 0.21, "Vzz_1e21_V_per_m2": 2.7, "asymmetry": 0.82, "Vzz_axis": "along c (towards a neighbouring Ru)"}}}, "structure": {"cell": {"a": 9.239, "b": 14.248, "c": 5.537, "beta": 107.73}, "sites": [["Ca", "8f", 0.118, 0.1705, 0.0645], ["Ca", "8f", 0.2024, 0.4286, 0.3523], ["Ru", "4e", 0, 0.001, 0.25], ["In", "4e", 0, 0.6355, 0.25]], "relaxed_in": "r²SCAN", "starting_structure": "a calculated one from the Alexandria database"}, "ground_state": {"method": "r²SCAN", "program": "dft", "energy_above_hull_meV_per_atom": 78, "magnetic_order": "none"}, "notes_on_the_results": {"notes": ["At Ru, a coarser mesh of k-points changes the quadrupole coupling by 0.02 mm/s.", "By Löwdin's projections, Ru's d orbitals hold 7.60 electrons, and dxy + dx²−y² − (dxz + dyz)/2 − dz² is +0.41, with z along the axis of Vzz. These counts move charge from anions to cations, so they compare only between sites with like neighbours, and to about 0.03 electron. A positive imbalance makes Vzz more positive, but uneven p orbitals, which aren't counted, often outweigh it."]}, "run_times": {"this_property": ["r²SCAN single point with electric field gradients, 2 runs (12 atoms): 16 s (288 k-points) and 23 s (588 k-points) on 16 vCPUs (AMD EPYC).", "r²SCAN single point (12 atoms, 288 k-points): 25 s on 16 vCPUs (AMD EPYC).", "Together these used 17 vCPU-minutes."]}}